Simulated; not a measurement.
{"property": "hyperfine couplings of a paramagnetic defect, as ESR and ENDOR would see them", "host": "diamond", "formula": "C", "defect": "As on a site of C", "symbol": "As_C", "charge": 0, "spin_S": "1/2", "method": "Every coupling is calculated by DFT, and not measured, in the plane-wave PAW program VASP 6.6.1 (a patched build), with the tensors as in Szász, Hornos, Marsman and Gali (Phys. Rev. B 88, 075202). Each is under its method's name: the screened hybrid HSE06; DD-PBE0, an unscreened hybrid with a share of 1/ε∞ = 0.173 of exact exchange (with ε∞ from r²SCAN in our DFT code); the meta-GGA r²SCAN; or the GGA PBEsol. With less exact exchange a trapped carrier tends to spread further. The cell has 216 sites, on r²SCAN's lattice from our DFT code, with the Γ point alone, a cutoff of 400 eV and the PAW files As_GW and C. The starting structure and the spin came from an earlier search over sites, shapes and spins, in r²SCAN and HSE06 in our DFT code. HSE06 relaxed it at that spin, aiming at forces under 0.05 eV/Å. Each method was then made self-consistent at that one structure and spin, from HSE06's orbitals. The contact term includes VASP's perturbative term for the core's polarisation at C, which VASP finds with a GGA's potential in every method. It leaves out the frozen core's polarisation at As. The calculation is scalar-relativistic, with no spin–orbit coupling, and so has no g shift and no orbital term. It has no vibrations either. Nuclear spins, moments and abundances are from EasySpin's table, after Stone (IAEA INDC(NDS)-0658 and 0650).", "lab_check": "For nuclei other than transition-metal guests' own, the method passed its check against 73 measured couplings of 45 centres: HSE06's median error in a coupling's size was 7%, with 65 within 30%. DD-PBE0's was 7%, r²SCAN's 10% and PBEsol's 19%. HSE06's median error in 16 measured quadrupole couplings' sizes was 8%, and 58 of 71 centres had the point group of their source's model. Signs weren't checked, and many of the measured values were read from abstracts or from others' tables. Another 8 measured centres have no finished calculation.", "known_error": "In tests in HSE06 on a few centres, the largest coupling of the atom with the most spin changed by up to 7% in a cell twice as large (5 centres, in SiC, AlN, Si₃N₄ and HfO₂), by up to 3% with a higher cutoff and finer grids (9 centres), and by under 1% when relaxed further (10). In the first two of those tests, weaker couplings changed by up to 11% and 6%. All of those were at the Γ point. For five more centres in smaller cells of InGaZnO₄, In₂O₃ and ZnO, three of them at a mean-value point, the higher cutoff and finer grids changed none by over 4%. In narrower gaps the spin reaches further, and the errors are larger: for Se⁺ in Si, in PBEsol, 512 sites on a mesh changed the nearest Si's coupling by about 20%, and a weaker one by over a factor of two. Each PAW file was tested on a few small radicals or free ions, against all-electron X2C in PySCF in the same functional, with the coupling's operator by our own code. Each isotope below has VASP's error in a for the worst test with s-like spin, and for the worst with pure p or d spin, whose a comes from polarisation alone, where there was such a test. Those errors are percentages of the all-electron HSE06 value, and a positive one lies on the side away from zero. With p or d spin, much of r²SCAN's and PBEsol's difference from HSE06 in a is this error in the core's treatment, so b and the atoms' spins compare the functionals more fairly. The field gradients weren't tested in that way. Quadrupole couplings of B, Zn, Ga, Ge and In may be somewhat off. Searching 61 defects again, with three times the random moves, found a lower state at 7 of their 183 stable charges (4%).", "definitions": "Couplings are for H = S·A·I, with the state's whole spin S, and include the sign of the isotope's magnetic moment. The isotropic part a is the contact term. The axial part b is half of the dipolar principal value of largest size, so an axial tensor has a + 2b along its axis and a − b across it. At g = 2, 28.0 MHz splits a line by 1 mT. Vzz is the electric field gradient's principal value of largest size, and η is |Vxx − Vyy|/|Vzz|. In the methods other than HSE06, b and Vzz are from the principal values whose axes lie nearest to HSE06's. An atom's spin is the net spin, in electrons, of all the space that is nearer to it than to any other atom, so a vacancy's is shared among its neighbours. The parts by angular momentum are those within its PAW sphere, which misses much of a diffuse orbital and can take in some of a neighbour's. Places are in Å from the defect's middle. They and the axes are in the Cartesian frame of the primitive cell below. A small v is a vacancy.", "notes": ["In HSE06 30% of the net spin lies on the half of the cell's atoms that are furthest from the defect and from its main spins, so the cell is too small for this state, and its couplings would be quite different in a real crystal."], "structure_in_HSE06": {"in_words": "One As lies on a 4-fold site of C, with 4 C at 1.77 to 1.79 Å.", "atoms_as_element_x_y_z_spin": ["As 0.00 0.00 0.00 0.08", "C -1.00 1.00 -1.05 0.01", "C -1.00 -1.05 1.00 0.01", "C 1.05 1.00 1.00 0.01", "C 1.04 -1.04 -1.04 0.03"]}, "spin_on_all_atoms_by_element": {"HSE06": {"As": 0.08, "C": 0.92}, "DD-PBE0": {"As": 0.08, "C": 0.92}, "r²SCAN": {"As": 0.07, "C": 0.94}, "PBEsol": {"As": 0.06, "C": 0.94}}, "isotopes": {"⁷⁵As": {"I": "3/2", "γ/2π_MHz/T": 7.315, "Q_barn": 0.314, "natural_abundance_percent": 100.0, "tests_on_radicals": {"with s-like spin": {"all_electron_a_in_HSE06_MHz": 1127, "VASP's_error_percent": {"HSE06": 2, "r²SCAN": -3, "PBEsol": 3}}, "with pure p spin": {"all_electron_a_in_HSE06_MHz": -25.0, "VASP's_error_percent": {"HSE06": 43, "r²SCAN": 218, "PBEsol": -30}}, "VASP's_error_in_b_in_HSE06_percent": 1}}, "¹³C": {"I": "1/2", "γ/2π_MHz/T": 10.708, "natural_abundance_percent": 1.07, "tests_on_radicals": {"with s-like spin": {"all_electron_a_in_HSE06_MHz": 288, "VASP's_error_percent": {"HSE06": 1, "r²SCAN": 9, "PBEsol": 5}}, "with pure p spin": {"all_electron_a_in_HSE06_MHz": 83.2, "VASP's_error_percent": {"HSE06": 5, "r²SCAN": 40, "PBEsol": 19}}, "VASP's_error_in_b_in_HSE06_percent": 3}}}, "about_the_shells": "No symmetry was imposed on the runs. The approximate point group has those of the crystal's operations that keep the nearby atoms within 0.07 Å (0.2 Å in a flexible network, if its bonds match), and the main spins and their couplings within 15%, in HSE06 or on a mesh if one was run. Spins and tensors are averaged over it, since the supercell and its k-point often have less symmetry than the defect. Where they split like nuclei by more than that, the group found is too low. A shell is the nuclei of one element that lie about as far from the defect's middle and whose principal values match within about 5% of the largest, by symmetry or by chance. Its values are their mean, and its place, neighbours and axis are those of one of them. Only the defect's own atoms, those with the most spin and the most strongly coupled are given, and none that lies nearly as close to the defect's image in the next cell. The values are for one frozen structure, whose spin can be gathered on fewer atoms than ESR finds. A real centre that hops or tunnels between like distortions shows their average, and one on another of the host's sites may differ.", "approximate_point_group": "C3v", "shells": [{"nucleus": "⁷⁵As", "count": 1, "role": "the defect's own and the one with the most spin in HSE06", "place_Å": "0.00 0.00 0.00", "neighbours": "4 C at 1.77 to 1.79 Å", "spin_on_each_atom": {"HSE06": 0.082, "DD-PBE0": 0.077, "r²SCAN": 0.065, "PBEsol": 0.062}, "spin_in_its_sphere_in_HSE06": {"s": 0.001, "p": 0.037, "d": 0.023}, "isotropic_a_MHz": {"HSE06": 12.2, "DD-PBE0": 7.33, "r²SCAN": 13.2, "PBEsol": 3.08}, "axial_b_MHz": {"HSE06": 31.1, "DD-PBE0": 29.6, "r²SCAN": 26.4, "PBEsol": 24.5}, "principal_values_in_HSE06_MHz": [74.4, -18.9, -18.9], "axis_of_b_in_HSE06": "0.58 -0.58 -0.58", "quadrupole_coupling_eQVzz/h_MHz": {"HSE06": -26.2, "DD-PBE0": -24.6, "r²SCAN": -20.5, "PBEsol": -19.0}, "η_in_HSE06": 0.0}, {"nucleus": "¹³C", "count": 1, "place_Å": "1.04 -1.04 -1.04", "from_the_nearest_atom_with_the_most_spin_Å": 1.79, "neighbours": "3 C at 1.52 Å and 1 As at 1.79 Å", "spin_on_each_atom": {"HSE06": 0.031, "DD-PBE0": 0.03, "r²SCAN": 0.025, "PBEsol": 0.026}, "spin_in_its_sphere_in_HSE06": {"s": 0.011, "p": 0.013}, "isotropic_a_MHz": {"HSE06": 88.7, "DD-PBE0": 84.0, "r²SCAN": 72.3, "PBEsol": 73.4}, "core's_part_of_a_in_HSE06_MHz": -0.57, "axial_b_MHz": {"HSE06": 2.13, "DD-PBE0": 2.02, "r²SCAN": 1.68, "PBEsol": 1.69}, "principal_values_in_HSE06_MHz": [93.0, 86.6, 86.6], "axis_of_b_in_HSE06": "-0.58 0.58 0.58"}, {"nucleus": "¹³C", "count": 3, "place_Å": "0.91 -0.91 2.67", "from_the_nearest_atom_with_the_most_spin_Å": 2.96, "neighbours": "4 C at 1.54 to 1.56 Å", "spin_on_each_atom": {"HSE06": 0.013, "DD-PBE0": 0.012, "r²SCAN": 0.012, "PBEsol": 0.012}, "spin_in_its_sphere_in_HSE06": {"s": 0.006, "p": 0.003}, "isotropic_a_MHz": {"HSE06": 45.1, "DD-PBE0": 43.5, "r²SCAN": 38.5, "PBEsol": 39.6}, "core's_part_of_a_in_HSE06_MHz": 0.63, "axial_b_MHz": {"HSE06": 0.85, "DD-PBE0": 0.83, "r²SCAN": 0.89, "PBEsol": 0.72}, "principal_values_in_HSE06_MHz": [46.8, 44.6, 44.0], "axis_of_b_in_HSE06": "0.45 -0.45 0.77"}, {"nucleus": "¹³C", "count": 3, "place_Å": "-1.80 1.80 -0.03", "from_the_nearest_atom_with_the_most_spin_Å": 2.55, "neighbours": "4 C at 1.52 to 1.56 Å", "spin_on_each_atom": {"HSE06": 0.018, "DD-PBE0": 0.018, "r²SCAN": 0.015, "PBEsol": 0.015}, "spin_in_its_sphere_in_HSE06": {"s": 0.005}, "isotropic_a_MHz": {"HSE06": 37.5, "DD-PBE0": 36.5, "r²SCAN": 33.9, "PBEsol": 33.2}, "core's_part_of_a_in_HSE06_MHz": 1.12, "axial_b_MHz": {"HSE06": -0.23, "DD-PBE0": -0.2, "r²SCAN": -0.25, "PBEsol": -0.11}, "principal_values_in_HSE06_MHz": [37.7, 37.7, 37.0], "axis_of_b_in_HSE06": "0.69 -0.69 0.19"}, {"nucleus": "¹³C", "count": 3, "place_Å": "-1.77 1.77 -3.59", "from_the_nearest_atom_with_the_most_spin_Å": 4.38, "neighbours": "4 C at 1.53 to 1.55 Å", "spin_on_each_atom": {"HSE06": 0.008, "DD-PBE0": 0.008, "r²SCAN": 0.008, "PBEsol": 0.008}, "spin_in_its_sphere_in_HSE06": {"s": 0.004, "p": 0.001}, "isotropic_a_MHz": {"HSE06": 36.5, "DD-PBE0": 36.7, "r²SCAN": 38.0, "PBEsol": 37.3}, "core's_part_of_a_in_HSE06_MHz": 0.9, "axial_b_MHz": {"HSE06": 0.34, "DD-PBE0": 0.34, "r²SCAN": 0.41, "PBEsol": 0.31}, "principal_values_in_HSE06_MHz": [37.2, 36.2, 36.1], "axis_of_b_in_HSE06": "-0.49 0.49 0.72"}, {"nucleus": "¹³C", "count": 3, "place_Å": "-0.87 -4.47 0.88", "from_the_nearest_atom_with_the_most_spin_Å": 4.64, "neighbours": "4 C at 1.54 Å", "spin_on_each_atom": {"HSE06": 0.006, "DD-PBE0": 0.006, "r²SCAN": 0.006, "PBEsol": 0.006}, "spin_in_its_sphere_in_HSE06": {"s": 0.004, "p": 0.001}, "isotropic_a_MHz": {"HSE06": 31.2, "DD-PBE0": 31.6, "r²SCAN": 32.4, "PBEsol": 32.7}, "core's_part_of_a_in_HSE06_MHz": 0.85, "axial_b_MHz": {"HSE06": 0.22, "DD-PBE0": 0.22, "r²SCAN": 0.28, "PBEsol": 0.2}, "principal_values_in_HSE06_MHz": [31.6, 31.0, 30.9], "axis_of_b_in_HSE06": "0.60 -0.53 -0.60"}, {"nucleus": "¹³C", "count": 3, "place_Å": "-0.87 2.66 0.87", "from_the_nearest_atom_with_the_most_spin_Å": 2.93, "neighbours": "4 C at 1.54 to 1.56 Å", "spin_on_each_atom": {"HSE06": 0.008, "DD-PBE0": 0.008, "r²SCAN": 0.007, "PBEsol": 0.008}, "spin_in_its_sphere_in_HSE06": {"s": 0.003}, "isotropic_a_MHz": {"HSE06": 27.3, "DD-PBE0": 26.7, "r²SCAN": 24.2, "PBEsol": 24.9}, "core's_part_of_a_in_HSE06_MHz": 0.92, "axial_b_MHz": {"HSE06": 0.18, "DD-PBE0": 0.17, "r²SCAN": 0.15, "PBEsol": 0.12}, "principal_values_in_HSE06_MHz": [27.6, 27.2, 26.9], "axis_of_b_in_HSE06": "0.71 0.00 0.71"}, {"nucleus": "¹³C", "count": 1, "place_Å": "-3.54 3.54 3.54", "from_the_nearest_atom_with_the_most_spin_Å": 6.13, "neighbours": "4 C at 1.54 Å", "spin_on_each_atom": {"HSE06": 0.004, "DD-PBE0": 0.004, "r²SCAN": 0.005, "PBEsol": 0.005}, "spin_in_its_sphere_in_HSE06": {"s": 0.003, "p": 0.001}, "isotropic_a_MHz": {"HSE06": 23.8, "DD-PBE0": 24.5, "r²SCAN": 27.1, "PBEsol": 27.0}, "core's_part_of_a_in_HSE06_MHz": 0.62, "axial_b_MHz": {"HSE06": 0.01, "DD-PBE0": 0.02, "r²SCAN": 0.01, "PBEsol": 0.02}, "principal_values_in_HSE06_MHz": [23.8, 23.8, 23.8]}], "agreement_between_methods": {"about": "Each is against HSE06. The overlap is 1 − Σ|s − s′|/Σ(|s| + |s′|) over all atoms, and is 1 where their spins are the same. The counts and the mean are over the shells above that have a principal value of 5 MHz or more in HSE06, and the mean is of the changes' sizes, in the principal value whose axis lies nearest to that of HSE06's largest.", "DD-PBE0": {"overlap_of_the_atoms'_spins": 0.99, "shells_with_the_same_sign_of_a": "8 of 8", "same_strongest_shell": true, "mean_change_in_the_largest_principal_value_percent": 4}, "r²SCAN": {"overlap_of_the_atoms'_spins": 0.94, "shells_with_the_same_sign_of_a": "8 of 8", "same_strongest_shell": true, "mean_change_in_the_largest_principal_value_percent": 11}, "PBEsol": {"overlap_of_the_atoms'_spins": 0.94, "shells_with_the_same_sign_of_a": "8 of 8", "same_strongest_shell": true, "mean_change_in_the_largest_principal_value_percent": 13}}, "host_crystal": {"space_group": "Fd-3m", "primitive_cell_Å": ["0.0000 1.7799 -1.7799", "-1.7799 -1.7799 0.0000", "0.0000 1.7799 1.7799"], "supercell_matrix": [[-3, 0, 3], [-3, 0, -3], [-3, -6, -3]], "nearest_image_Å": 10.7}, "run_times": ["a rough start in PBEsol or PBEsol+U, an HSE06 relaxation, and the couplings in HSE06 and then in the three other methods, in VASP (216 atoms): 2,526 s on 16 vCPUs (AMD EPYC)."]}